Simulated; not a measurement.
{"formula": "AsSeI", "space_group": "P2_1/c", "property": "the band gap in LAK, TASK, mTASK or HLE17, semilocal stand-ins for a hybrid", "method": {"name": "a meta-GGA made for gaps, starting from the crystal as relaxed in r²SCAN+rVV10", "program": "VASP 6.6.1", "settings": {"functional": "LAK"}, "run_in": "LAK", "in_general": "Each meta-GGA is self-consistent on the ground state's structure and magnetic order, without spin–orbit coupling. Against measured gaps, our mean signed errors for s–p semiconductors and for insulators over 4.5 eV were: TASK +0.1 and −0.5 eV, mTASK +0.4 and +0.5, LAK −0.2 and −2.4, HLE17 −0.3 and −1.7, and r²SCAN −0.6 and −2.5. All were low for oxides with empty d shells, and TASK averaged −0.7 in oxides and fluorides. VASP gives the levels, and our own scripts find the band edges. Any check in GPAW calls Libxc through a wrapper of our own for LAK and HLE17, and makes some of its PAW files afresh."}, "values": {"band_gap_in_LAK_in_eV": 1.77, "excess_of_the_least_direct_gap_over_the_band_gap_in_LAK_in_eV": 0.05}, "structure": {"cell": {"a": 8.903, "b": 4.097, "c": 13.001, "beta": 130.51}, "sites": [["As", "4e", 0.2207, 0.1269, 0.3616], ["Se", "4e", 0.0882, 0.5458, 0.1853], ["I", "4e", 0.3587, -0.0036, 0.0808]], "relaxed_in": "r²SCAN+rVV10", "starting_structure": "a measured one from the Crystallography Open Database"}, "notes_on_the_results": {"notes": ["Band gap in LAK, by VASP, on the structure that r²SCAN+rVV10 gave: 1.77 eV, indirect, from Γ to the zone-boundary point k = (0.5, 0, 0). The least direct gap is 1.82 eV, at the zone-boundary point k = (0.5, 0, 0). Here k is in the reciprocal axes of the conventional cell.", "Band gap in r²SCAN+rVV10 itself, by our DFT code in the ground state: 1.58 eV, indirect, from Γ to the zone-boundary point k = (0.5, 0, 0)."]}, "run_times": {"this_calculation": ["VASP, LAK ground state and band-edge search (12 atoms, 30 k-points): 3.1 min on 16 vCPUs (Intel Xeon)."]}}